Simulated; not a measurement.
{"formula": "LiCuO", "space_group": "I4/mmm", "property": "point defect", "of": {"defect": "Zn on Cu's site"}, "method": {"name": "HSE06 supercell at one k-point, with the atoms held where r²SCAN left them after a search in PBEsol, and corrected for its size", "program": "VASP 6.6.1, with our DFT code for the band gap and the permittivities, and pydefect 0.10.1 for the correction"}, "notes": ["Charges from +1 to −1 were calculated, in a supercell of 96 atoms whose images lie 11.4 Å apart. There, at one mean-value k-point, away from Γ, VASP relaxed eleven defect structures with PBEsol, and then, with r²SCAN, the best at each charge that the defect held. A relaxation stops, often at its first step in the second functional, once it is predicted to gain under 4 meV more in the first or 8 meV in the second, and that gain is counted. One that runs out of steps may have up to 50 meV left. The size correction (after Kumagai and Oba) uses a static permittivity of 6.4 to 8.6 by axis.", "Only the nearest neighbours are listed, so longer bonds may be left out.", "The remaining notes are on the crystal's structure and ground state.", "r²SCAN puts Cu's and Ag's filled d levels too high, so such a compound's gap is typically 0.8 to 1.5 eV too narrow, and can close."], "values": {"host_band_gap_eV": 2.29, "stable_charges": [1, 0, -1], "transition_levels": [{"charges": "+1/0", "above_valence_band_eV": 1.6, "below_conduction_band_eV": 0.69}, {"charges": "0/-1", "above_valence_band_eV": 2.01, "below_conduction_band_eV": 0.28}]}, "structure": {"cell": {"a": 8.394, "c": 3.824}, "sites": [["Li", "8i", 0.3518, 0, 0], ["Cu", "8h", 0.3412, 0.3412, 0], ["O", "8j", 0.1904, 0.5, 0]], "relaxed_in": "r²SCAN", "starting_structure": "a measured one from the Crystallography Open Database"}, "ground_state": {"method": "r²SCAN", "program": "our DFT code", "energy_above_hull_meV_per_atom": 0, "magnetic_order": "none"}, "notes_on_the_results": {"notes": ["VASP then ran HSE06 on three of the defect's structures and on the perfect cell, with the atoms held. Those are the states that were stable in r²SCAN or might become so, and the hybrid hasn't tested any other charge. The valence-band top is the perfect cell's highest level, moved by r²SCAN's step from its k-point to the true top, and the gap of 2.3 eV is HSE06's by our DFT code.", "As the Fermi level rises through the gap, the defect's charge goes from +1 to 0, then −1. (+1/0) lies 1.60 eV above the valence-band top and 0.69 eV below the conduction-band bottom. (0/−1) lies 2.01 eV above the valence-band top and 0.28 eV below the conduction-band bottom.", "Counting from the valence-band top, the study from r²SCAN's energies, in the same gap, has (+1/0) at 1.59 eV; (0/−1) at 1.97 eV.", "At a charge of +1, it has 2 O at 1.84 Å, where Cu had 2 O at 1.84 Å. At a charge of 0, with one unpaired electron and 60% of the atoms' spin on one Zn, one Cu and two O, it has 2 O at 2.00 Å, where Cu had 2 O at 1.84 Å, and lies 0.8 Å off the site. At a charge of −1, it has 2 O at 2.18 Å, 2 Li at 2.48 Å and 3 Cu at 2.57 Å, where Cu had 2 O at 1.84 Å and 2 Cu at 2.67 Å, and lies 1.1 Å off the site."], "on_the_method": {"known_error": "Twenty donors' levels were 0.13 eV from measured ones on average, but the eight deeper than 0.1 eV were 0.3 off and the worst 1.2."}}, "run_times": {"this_property": ["Our DFT code, r²SCAN single point (12 atoms, 81 k-points): 9 s on 4 vCPUs (AMD EPYC).", "Our DFT code, HSE06 single point with band energies (12 atoms, 192 k-points, bands at 2 k-points): 51 s on 16 vCPUs (AMD EPYC).", "Our DFT code, r²SCAN single point with band energies (12 atoms, 192 k-points, bands at 4 k-points): 8 s on 4 vCPUs (AMD EPYC).", "Our DFT code, r²SCAN DFPT Γ-point phonons, permittivity and Born charges with their ground state (12 atoms, 160 k-points, further k-points of its own for the field's response): 24 s on 16 vCPUs (AMD EPYC).", "pydefect, finite-size charge corrections, 18 runs: 2 to 4 s each on 4 vCPUs (AMD EPYC), summing to 51 s.", "Its runs, timed or not, include those on the perfect crystal, and the semilocal search for the defect's structures."]}}